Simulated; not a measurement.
{"step": "SiCl4* → SiCl3* + Cl*", "covered_by": "F*, 20 in the cell, or 14.8 a nm²", "face": "Mo₃Si(110)", "about": "Part of a network of reactions for the thermal atomic layer deposition of Mo3Si on itself. The slab was cut from the crystal at rev-vdW-DF2's lattice (a = 4.891 Å), and is 6.7 Å thick, with its lowest 44% of atoms held and Si outermost. In rev-vdW-DF2 it had the lowest surface energy of 15 endings of 5 low-index faces that aren't polar, each in its smallest cell, at chemical potentials midway between those of the film's equilibria with its two neighbouring solids. In rev-vdW-DF2's tests of this slab with Cl, CO and an adatom, a finer k-mesh than the energies' moved an energy of adsorption by up to 0.008 eV (0.5%), a wider cell (where the site was the same) by 0.005 eV (0.3%), and more held layers by 0.05 eV (3.1%), where the percentages are of those energies' mean size.", "method": "Plane-wave PAW DFT in our DFT code. rev-vdW-DF2 made the structures and vibrations, from starts that learned potentials proposed, and r²SCAN+rVV10, optB88-vdW and RPBE are single points on those structures. optB88-vdW is close kin to rev-vdW-DF2, so their agreement shows little. RPBE has no dispersion, so it binds large fragments too weakly, to the slab and to each other. A star marks what is adsorbed. Energies are electronic, with no zero-point energy unless they say so. PET-MAD ran with D3 dispersion. The slab is Mo48Si24, with its lowest 32 atoms held, in a cell of 1.35 nm² by 27.5 Å, with a dipole correction. Its k-mesh is 2×2 shifted for structures and 3×3 shifted for energies, which are extrapolated from a Gaussian smearing of 0.2 eV. Each energy had a search for lower electronic states. rev-vdW-DF2's also tested for a magnet, and the other methods have spin only where it found one. In a bond or a structure the slab's atoms are marked (s) and the layer's (l), and z is from the slab's highest atom under the layer alone. Atoms count as bonded within 1.22 times the sum of their covalent radii plus 0.1 Å, and hollows of different stacking aren't told apart. Wavenumbers are with the slab held still, so by the reduced mass the stretch of a bond to one of its atoms is too low, by up to about half where that atom is much the lighter. The layer is held still too, so the stretch of a heavy atom's bond to one of its light atoms can be several times too low. The layer's copies are spectators, and whatever the equation names is added to them. Every structure has that same count, which stay whole on the slab but are arranged anew, and its energy is taken against the layer alone, as its own search arranged it, which needn't be the lowest way. What is added can squeeze the spectators into the rest of a small cell, which can cost more than on a wide face at this coverage. Only a metal atom that is added, bare or in a complex, may bond to spectators, and not if one of its ligands is their like. Any other bond to one counts as another species, and so as another step. Whether such a layer would form, or last at a process's temperature, isn't tested here. Each reactant and product is at its lowest found, in a cell of its own with the whole layer. But SiCl4* was sought by landing the free molecule, so a lower form may lie behind a barrier. A path may pass through such a form, and the values still count from the given one.", "the_layer_alone_in_rev-vdW-DF2": {"copies_by_their_bonds": {"F to 1 Mo and 1 Si": 13, "F to 1 Si": 7}, "it_rebuilds_the_face": "It moves atoms of the slab by up to about 1.2 Å."}, "search": "The learned potential PET-MAD began 18 scans and 40 guesses with the bonds half made, tried tops in 128 further arrangements of the spectators, and refined the lowest. DFT tried 2 of its lowest paths, and a lower one may exist. Moves between sites, of the spectators too, are taken to be faster than the step.", "known_errors": ["Against 15 barriers of small molecules on Ru, Rh, Ir and NiAl, derived from measurements (three are those of functionals that match molecular beams, one of them RPBE), the mean absolute error was 0.41 eV (46% of the mean size) in rev-vdW-DF2, 0.50 (55%) in r²SCAN+rVV10, 0.35 (39%) in optB88-vdW and 0.16 (18%) in RPBE. On average rev-vdW-DF2 put the 7 from the gas 0.56 eV (77%) too low, the 5 splittings on the surface 0.29 eV (31%) too low and the 3 recombinations 0.28 eV (22%) too high. In rev-vdW-DF2, 29 differences between them of over 0.2 eV (0.87 on average) were 58% off, and 86% had the right sign. So rev-vdW-DF2 missed our pass mark (0.2 eV and 25%, with differences under 50% off and 85% right in sign). RPBE met it. Trends between faces are barely tested. No measured case had a halogen, a precursor or a large ligand, or was on Mo or a silicide.", "That check is of clean faces. Among spectators only two values were checked, water's binding among O on Ru and CO's barrier to burning among O on Rh (with 0.44 of a layer, against the measured 0.5), and the mean absolute error was 0.18 eV (20% of the mean size) in rev-vdW-DF2, 0.33 (37%) in r²SCAN+rVV10, 0.18 (21%) in optB88-vdW and 0.27 (30%) in RPBE. These are too few for a pass.", "A lower arrangement may exist. A fragment that is no step's reactant has seldom had such a start.", "Of 161 random states and tops on covered faces, a search twice as long from another seed found one lower by over 0.1 eV for 29 (18%), by 1.12 eV at most, and only a higher one for 25. It found one for 1 of the 2 that had none.", "In 14 random cases with no spin in the narrower cells, VASP's r²SCAN+rVV10 gave the saddles' heights over their two ends within 0.008 eV of this program's on average (1.0% of their mean size), and 0.04 eV at worst."], "outcome": "In DFT a rough band between a minimum of the reactants and one of the products showed no saddle above both, so the top is the highest minimum on it.", "top_above_the_reactants_eV": {"covered": {"rev-vdW-DF2": 2.21, "r²SCAN+rVV10": 2.1, "optB88-vdW": 2.18, "RPBE": 3.51, "range": "1.41 eV, 56% of their mean size (0.11 eV without RPBE)"}, "clean": {"rev-vdW-DF2": 0.26, "r²SCAN+rVV10": 0.35, "optB88-vdW": 0.33, "RPBE": 0.62}}, "top_above_the_free_molecule_eV": {"covered": {"rev-vdW-DF2": 1.86, "r²SCAN+rVV10": 1.68, "optB88-vdW": 1.66, "RPBE": 3.72, "range": "2.06 eV, 92% of their mean size (0.20 eV without RPBE)", "signs": "agree"}, "clean": {"rev-vdW-DF2": -0.17, "r²SCAN+rVV10": -0.12, "optB88-vdW": -0.21, "RPBE": 0.92}}, "top_above_the_products_eV": {"covered": {"rev-vdW-DF2": 2.16, "r²SCAN+rVV10": 2.21, "optB88-vdW": 2.17, "RPBE": 1.83, "range": "0.38 eV, 18% of their mean size (0.05 eV without RPBE)"}, "clean": {"rev-vdW-DF2": 1.47, "r²SCAN+rVV10": 1.39, "optB88-vdW": 1.47, "RPBE": 1.41}}, "reaction_energy_eV": {"covered": {"rev-vdW-DF2": 0.06, "r²SCAN+rVV10": -0.11, "optB88-vdW": 0.01, "RPBE": 1.68, "range": "1.79 eV, 385% of their mean size (0.17 eV without RPBE)", "signs": "differ"}, "clean": {"rev-vdW-DF2": -1.21, "r²SCAN+rVV10": -1.04, "optB88-vdW": -1.14, "RPBE": -0.78}}, "rise_of_the_top_from_the_clean_face_eV": {"rev-vdW-DF2": 2.03, "r²SCAN+rVV10": 1.8, "optB88-vdW": 1.87, "RPBE": 2.8, "range": "1.00 eV, 47% of their mean size (0.23 eV without RPBE)", "signs": "agree"}, "rates": {"about": "By transition-state theory, at kT/h over the highest in free energy of the top and the two sides, with no tunnelling, diffusion or count of equivalent paths. Where two fragments meet, a constant is per site, and is to be multiplied by both coverages. The adsorbate's atoms vibrate harmonically on a rigid slab, with imaginary modes and those under 50 cm⁻¹ raised to that, which understates the entropy of what is loosely bound. They leave out the layer's own vibrations and the entropy of its arrangements.", "°C": [200, 300, 400], "forward": {"rev-vdW-DF2_zero_point_change_to_the_top_eV": -0.01, "rev-vdW-DF2_prefactor_over_the_top_at_300_°C_per_s": "2.2e+12", "log10_rate_constant_per_s": {"rev-vdW-DF2": [-11.2, -7.0, -4.0], "r²SCAN+rVV10": [-10.0, -6.0, -3.2], "optB88-vdW": [-10.9, -6.7, -3.8], "RPBE": [-25.0, -18.4, -13.7], "range": [15.0, 12.4, 10.5], "range_without_RPBE": [1.2, 1.0, 0.8]}}, "backward": {"rev-vdW-DF2_zero_point_change_to_the_top_eV": -0.02, "rev-vdW-DF2_prefactor_over_the_top_at_300_°C_per_s": "1.1e+14", "log10_rate_constant_per_s": {"rev-vdW-DF2": [-8.9, -4.8, -1.9], "r²SCAN+rVV10": [-9.5, -5.3, -2.3], "optB88-vdW": [-9.0, -4.9, -2.0], "RPBE": [-5.3, -1.9, 0.6], "range": [4.2, 3.4, 2.9], "range_without_RPBE": [0.6, 0.5, 0.4]}}, "from_the_gas": {"about": "Of an ideal gas that is trapped at every collision, and then either leaves or takes this step, on 15 sites a nm². It assumes a free way to where the path begins, which may be a ready hole in the layer, so the real chance may be orders of magnitude lower.", "collisions_per_site_and_s_at_10_Pa": [6200.0, 5600.0, 5200.0], "log10_chance_per_collision_if_the_way_in_is_free": {"rev-vdW-DF2": [-23.8, -20.0, -17.4], "r²SCAN+rVV10": [-21.8, -18.4, -16.0], "optB88-vdW": [-21.7, -18.3, -15.9], "RPBE": [-43.5, -36.3, -31.3], "range": [21.8, 18.0, 15.4], "range_without_RPBE": [2.1, 1.7, 1.5]}}}, "in_rev-vdW-DF2": {"apart": {"SiCl4*": "it lies clear of the slab", "Cl*": "Cl to 2 Mo", "SiCl3*": "Si to 1 Si; Cl to 1 Mo"}, "along_the_path": {"before": {"eV_against_the_top_on_the_structures_mesh": -1.93, "parting_Cl1–Si2_Å": 2.05, "bonded": "it lies clear of the slab"}, "top": {"eV_against_the_top_on_the_structures_mesh": 0.0, "parting_Cl1–Si2_Å": 3.18, "bonded": "Cl to 1 Mo and 1 Si"}, "after": {"eV_against_the_top_on_the_structures_mesh": 0.0, "parting_Cl1–Si2_Å": 3.18, "bonded": "Cl to 1 Mo and 1 Si"}}, "at_the_top": {"bonds_to_the_slab_Å": {"Cl1–Si(s)": [2.17], "Cl1–Mo(s)": [2.54]}, "own_bonds_Å": {"Si2–Cl3": 2.06, "Si2–Cl4": 2.08, "Si2–Cl5": 2.07}, "bader_charge_e": -0.59, "bader_charges_e": {"Cl1": -0.62, "Si2": 2.04, "Cl3": -0.67, "Cl4": -0.68, "Cl5": -0.67}, "work_function_eV": {"the_layer_alone": 6.29, "with_it": 6.18}, "wavenumbers_cm-1": "36 46 68 77 103 115 126 171 180 218 224 288 414 524 536", "to_the_nearest_spectators_Å": ["Cl1–F(l) 2.66", "Cl3–F(l) 2.87", "Cl1–F(l) 2.90"], "structure_Å": "Cl1 0.00 0.00 0.91; Si2 2.68 -1.11 2.21; Cl3 4.36 -2.06 2.96; Cl4 1.08 -1.95 3.23; Cl5 2.78 0.84 2.90; Mo(s) -0.68 0.97 -1.34; Si(s) 1.03 -1.01 -0.72; F(l) -2.05 1.62 0.40; F(l) 4.30 -2.82 0.19; F(l) 1.73 2.26 0.33"}}, "notes": ["On the clean face, the reactants are still whole on both sides of the saddle, so it only changes how they're bound.", "In RPBE the reactant lies above the free molecule at this structure, so barriers and rates from that state mean little there."], "doubts": ["Some of these results are doubtful; see the notes after them."], "notes_on_the_results": {"doubts": ["SiCl4*, with the layer, moves an atom of the slab by about 1.2 Å, so it doesn't simply lie on the face as that was cut.", "Cl*, with the layer, moves an atom of the slab by about 1.22 Å, so it doesn't simply lie on the face as that was cut.", "SiCl3*, with the layer, moves an atom of the slab by about 1.26 Å, so it doesn't simply lie on the face as that was cut.", "The top, with the layer, moves an atom of the slab by about 1.16 Å, so it doesn't simply lie on the face as that was cut."]}, "run_times": ["a search for a fragment's layers with the learned potential PET-MAD (104 atoms): 5,550 s on 16 vCPUs (AMD EPYC).", "anneals by molecular dynamics, and relaxations with a learned potential, and not DFT (92 atoms): 136 s on one shared H100.", "relaxations with a learned potential, and not DFT (92 atoms): 2 s on one shared H100.", "rev-vdW-DF2 relaxation of a slab in our DFT code, 5 runs (92 atoms): 102 to 196 s each on 16 vCPUs (AMD EPYC).", "rev-vdW-DF2 single point on a slab in our DFT code, with a search for lower electronic states, 4 runs (92 to 97 atoms): 38 to 730 s each on 16 vCPUs (AMD EPYC, Intel Xeon).", "a search for a fragment's poses with the learned potential PET-MAD (77 atoms): 465 s on 16 vCPUs (AMD EPYC).", "a search for a step's saddles with the learned potential PET-MAD, 2 runs (77 to 97 atoms): 1,714 to 2,686 s each on 16 vCPUs (AMD EPYC).", "a search for a fragment's poses among spectators with the learned potential PET-MAD (97 atoms): 1,173 s on 16 vCPUs (AMD EPYC).", "rev-vdW-DF2 search for a saddle and its ends in our DFT code, with the learned potential PET-MAD choosing the steps (97 atoms): 2,590 s on 16 vCPUs (AMD EPYC).", "r²SCAN+rVV10 single point on a slab in our DFT code, with a search for lower electronic states, 2 runs (92 to 97 atoms): 321 to 981 s each on 16 vCPUs (AMD EPYC, Intel Xeon).", "optB88-vdW single point on a slab in our DFT code, with a search for lower electronic states, 2 runs (92 to 97 atoms): 74 to 91 s each on 16 vCPUs (AMD EPYC).", "RPBE single point on a slab in our DFT code, with a search for lower electronic states, 2 runs (92 to 97 atoms): 59 to 84 s each on 16 vCPUs (Intel Xeon).", "rev-vdW-DF2 force constants of an adsorbate by finite differences in our DFT code (97 atoms): 431 s on 16 vCPUs (AMD EPYC)."]}